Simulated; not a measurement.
{"formula": "RbK2Tl2Cl5", "space_group": "Immm", "property": "effective masses", "method": {"name": "r²SCAN+rVV10 without spin–orbit coupling or phonons, as the bare bands' conductivity masses, averaged over each edge's carriers at 300 K", "program": "The DFT code and BoltzTraP2 26.3.1", "known_error": "Without spin–orbit coupling, masses in compounds of Tl, Pb, Bi, Po or At can be far off, and in our tests on two lead chalcogenides were about four times the measured ones or more."}, "notes": ["A carrier's mass is the harmonic mean over directions.", "The distance to the next band is the least at one k-point, among the states within 0.1 eV of the edge.", "Spin–orbit coupling on its heavy atoms can change the masses markedly.", "Values are capped at 50 mₑ. A heavier mass is only rough, and the interpolation's noise can make it far too light.", "Coordinates of k are in the reciprocal axes of the conventional cell.", "The remaining notes are on the crystal's structure and ground state.", "Without spin–orbit coupling, the gap in r²SCAN+rVV10 of a halide of Tl or Pb is typically about 10% too narrow.", "With spin–orbit coupling a gap in r²SCAN+rVV10 is usually too narrow, so it needn't be nearer the real one than the gap without."], "values": {"electron_mass_mₑ": 1.1, "electron_masses_by_direction_mₑ": {"along a": 0.5, "along b": 1.6, "along c": "over 50"}, "electron_density_of_states_mass_mₑ": 2.1, "effective_density_of_conduction_states_at_300_K_per_cm3": 7.8e+19, "conduction_bottom_at": "zone-boundary point k = (0.5, 0.5, 0)", "distance_to_the_next_conduction_band_eV": 0.43, "hole_mass_mₑ": 0.99, "hole_masses_by_direction_mₑ": {"along b": 0.4, "along a": 1.9, "along c": "over 50"}, "hole_density_of_states_mass_mₑ": 3.4, "effective_density_of_valence_states_at_300_K_per_cm3": 1.6e+20, "valence_top_at": "zone-boundary point k = (0.5, 0.5, 0)", "distance_to_the_next_valence_band_eV": 0.3}, "structure": {"cell": {"a": 4.466, "b": 6.347, "c": 22.547}, "sites": [["Rb", "2a", 0, 0, 0], ["K", "4i", 0, 0, 0.2009], ["Tl", "4i", 0, 0, 0.3978], ["Cl", "2d", 0.5, 0, 0.5], ["Cl", "4j", 0.5, 0, 0.1051], ["Cl", "4j", 0.5, 0, 0.297]], "relaxed_in": "r²SCAN+rVV10", "starting_structure": "a calculated one, made by putting other elements into a structure from the Materials Project or the Crystallography Open Database and relaxing it with the learned potential PET-OMat"}, "ground_state": {"method": "r²SCAN+rVV10", "program": "dft", "energy_above_hull_meV_per_atom": 16, "magnetic_order": "none"}, "notes_on_the_results": {"notes": ["Electrons, whose edge lies at the zone-boundary point k = (0.5, 0.5, 0): 0.50 mₑ along a, 1.56 along b and 160 along c, with a harmonic mean of 1.13. Their density-of-states mass, with all bands and valleys, is 2.14 mₑ. At the edge's own wavevector, the next band lies 0.54 eV higher. Among the states within 0.1 eV of the edge, that vertical distance falls to about 0.43 eV.", "Holes, whose edge lies at the zone-boundary point k = (0.5, 0.5, 0): 0.40 mₑ along b, 1.87 along a and 720 along c, with a harmonic mean of 0.99. Their density-of-states mass, with all bands and valleys, is 3.40 mₑ. At the edge's own wavevector, the next band lies 0.51 eV lower. Among the states within 0.1 eV of the edge, that vertical distance falls to about 0.30 eV."]}, "run_times": {"this_property": ["r²SCAN+rVV10 single point with band energies, 2 runs (10 atoms, 25 k-points): 6 s (bands at 1 k-point) and 15 s (bands at 40 k-points) on 4 vCPUs.", "r²SCAN+rVV10 single point with band energies, 5 runs (10 atoms, 25 k-points): from 7 s (bands at 189 k-points) to 24 s (bands at 320 k-points) on 16 vCPUs (Intel Xeon), summing to 76 s.", "BoltzTraP2, band interpolation and Boltzmann transport (10 atoms, 5 bands, 710 irreducible k-points): 12 s on 4 vCPUs (AMD EPYC).", "Together these used 22 vCPU-minutes."]}}